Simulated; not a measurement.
{"material": "perovskite SrTiO₃ with 4 La for Sr and 4 Al for Ti in 8 formula units, with its cations in a quasi-random order, stress-free", "wanted": "its permittivity, soft modes and gap, as a capacitor's dielectric", "series": ["perovskite SrTiO₃ with n times 1 La for Sr and 1 Al for Ti, with its cations in a quasi-random order, stress-free: the share changes", "perovskite SrTiO₃ with 4 M for Sr and 4 Al for Ti in 8 formula units, with its cations in a quasi-random order, stress-free: M changes", "perovskite SrTiO₃ with 4 La for Sr and 4 M for Ti in 8 formula units, with its cations in a quasi-random order, stress-free: M changes", "perovskite SrTiO₃ with 4 La for Sr in 8 formula units, made neutral, with its cations in a quasi-random order, stress-free: what makes it neutral changes", "perovskite ATiO₃ with 4 La for A and 4 Al for Ti in 8 formula units, with its cations in a quasi-random order, stress-free: A changes"], "method": "Plane-wave PAW DFT in VASP 6.6.1 (a patched build, r10), at 0 K and without spin, in a neutral periodic cell, Sr₄La₄Ti₄Al₄O₂₄. It has a cutoff of 600 eV, mostly the GW potentials, a correction for Pulay stress, and 8 k-points, moved a quarter of a step off Γ. Its cations' order is the one in that cell whose pair correlations are nearest to a random alloy's. The learned potential PET-MAD searched for distortions from 34 shaken starts, and PBEsol relaxed its lowest 3 minima and went on from the lowest. As the cell repeats, its added La and Al atoms form an endless network of sites under 4 Å apart. Each functional relaxed the atoms and the lattice itself, and went on downhill wherever a vibration at Γ was unstable, alone or with a strain, whose stiffness was taken from the learned potential. So only distortions with this cell's period were tried. Force constants are by central differences: along all 117 directions in PBEsol, and along the soft and polar ones (14 in r²SCAN+rVV10 and 14 in the LDA) in the others, with PBEsol's between the rest. Optical permittivities and Born charges are by perturbation theory, which VASP doesn't have for meta-GGAs. So each permittivity that is labelled r²SCAN+rVV10 has that functional's structure and forces, but PBEsol's optical part and Born charges on that structure. For fields of 1 MV/cm, the atoms are relaxed at fixed strain under the field's forces on their zero-field Born charges, with the symmetry that the field leaves. Gaps are on a finer mesh through Γ. A hybrid's is for the r²SCAN+rVV10 structure, as PBEsol's gap there plus the hybrid's change from it on a coarse mesh. The dielectric-dependent hybrid is PBE0 with its share of exact exchange set to 1 over PBEsol's mean optical permittivity there.", "definitions": "Permittivities are relative and at fixed strain, for one domain with classical ions at 0 K, and have no part from moving walls, hopping defects or carriers. a, b and c are the conventional axes of the ideal perovskite structure, as this cell deforms them. Where it shears them, values along a, b and c are along the three perpendicular directions that lie nearest to them. A mean is a third of the trace. A numerical range is for every force constant being 0.1 eV/Å² stiffer or softer, and a permittivity is given as over a value where a direction that carries a dipole is too flat to resolve. The permittivity between two fields is the change in electric displacement over the change in field, each applied to the relaxed cell. An axis's soft mode is the lowest transverse vibration that gives at least a tenth of the ions' permittivity along it, or else the one that gives most. Where several give about a tenth, a slight change in the forces can change which that is. A negative frequency is an imaginary one. A polar distortion is one that allows a polarisation which the ions on their ideal sites wouldn't, and may be only a dopant's off-centring. Shifts are from the nearest ideal sites, less the anions' mean shift. Their polarisation has no part from the electrons, and includes that of the atoms that move around a dopant or vacancy, which isn't ferroelectricity. Space groups hold within 0.012 Å, and coordinations are Hoppe's effective ones. A cell's framework is the bonds of the cations on Ti's sites, up to 1.3 times each one's mean length. The cell counts as its phase while it keeps most of the ideal framework's bonds, gains few others, and keeps roughly its shape, so it may be tilted, distorted, or rebuilt around a dopant.", "known_errors": ["Against measurements, where the first method is judged by marks that were set beforehand. In these checks alone, a cell with any polar distortion counts as having a 1/ε of 0, since none of the measured crystals is ferroelectric.", "1/ε of titanates and KTaO₃ at room temperature, in r²SCAN+rVV10, PBEsol and the LDA: 5 values are off by a mean 46%, 61% and 32%, or with signs −43%, −61% and −12% (mark 20%). That misses. Scored again afterwards, with each polar cell's own permittivity: 5 values are off by a mean 36%, 42% and 32%, or with signs −33%, −41% and −12%.", "1/ε of rutile, titanates and BaZrO₃ under 50 K, in r²SCAN+rVV10, PBEsol and the LDA: 6 values are off by a mean 32%, 49% and 31%, or with signs −27%, −49% and −2.7% (mark 20%). That misses.", "1/ε between undoped oxides or their axes, in r²SCAN+rVV10, PBEsol and the LDA: 20 changes are off by 23%, 24% and 26% of their mean size (mark 50%); the sign is right in 20, 20 and 20 of 20 (mark 80%). That passes. Scored again afterwards, with each polar cell's own permittivity: 20 changes are off by 24%, 26% and 26% of their mean size; the sign is right in 20, 19 and 20 of 20.", "1/ε with doping or alloying, in rutile, perovskites and MgO, where Al in rutile has only a sign, in r²SCAN+rVV10, PBEsol and the LDA: 7 changes are off by 132%, 122% and 136% of their mean size (mark 50%); the sign is right in 8, 5 and 7 of 10 (mark 80%). That misses. Scored again afterwards, with each polar cell's own permittivity: 7 changes are off by 62%, 72% and 63% of their mean size; the sign is right in 8, 6 and 7 of 10.", "Whether a crystal, alloy or strained film is ferroelectric when cold, in r²SCAN+rVV10, PBEsol and the LDA: it's right in 17, 15 and 17 of 19 (mark 80%). That passes.", "SrTiO₃'s permittivity between ±1 MV/cm at room temperature, from a fit that is probably extrapolated, and which of two directions in rutile a field lowers more, in r²SCAN+rVV10, PBEsol and the LDA: 1 value is off by 39%, 54% and 17%, or with signs 39%, 54% and 17% (mark 30%); the sign is right in 1, 1 and 1 of 1 (mark 100%). That misses.", "Undoped oxides' soft modes at room temperature, in r²SCAN+rVV10, PBEsol and the LDA: 11 values are off by a mean 17%, 27% and 15%, or with signs −14%, −27% and −9% (mark 15%). That misses.", "Undoped oxides' lattice constants at room temperature, in r²SCAN+rVV10, PBEsol and the LDA: 12 values are off by a mean 0.2%, 0.3% and 1.2%, or with signs −0.2%, −0.3% and −1.2% (mark 0.5%). That passes.", "Undoped oxides' optical permittivity, which for the first method is PBEsol's on its structure, in r²SCAN+rVV10, PBEsol and the LDA: 7 values are off by a mean 15%, 16% and 15%, or with signs 15%, 16% and 15% (mark 10%). That misses.", "Undoped oxides' gaps, mostly optical ones, in HSE06, the dielectric-dependent hybrid, r²SCAN+rVV10, PBEsol and the LDA: 18 values are off by a mean 8%, 6%, 29%, 42% and 40%, or with signs −2.6%, 3.0%, −29%, −42% and −40% (mark 10%); 11 changes are off by 38%, 20%, 38%, 48% and 43% of their mean size (mark 50%); the sign is right in 10, 11, 10, 9 and 10 of 11 (mark 80%). That passes.", "Undoped SrTiO₃ is slightly ferroelectric here in r²SCAN+rVV10 and PBEsol, but not in the LDA, so a change that undoes this can raise its permittivity. The real crystal isn't polar even when cold, because of its ions' quantum motion, which is left out here.", "A ferroelectric cell's permittivity is that of one frozen domain. So a dopant or strain that makes it more polar can lower it here, and yet raise it at room temperature, by bringing the Curie point nearer. No such permittivity has a check against measurements.", "A finer k-mesh moved a soft mode's force constant by up to 0.1 eV/Å² in rutile, anatase and SrTiO₃, which is about 3% of a permittivity of 100, and 30% of one of 1,000. Equivalent axes can differ by as much. Four cases were repeated whole on finer meshes, which moved their gaps by under 1%.", "In the first 63 repeats in Quantum ESPRESSO, with other potentials, PBEsol's 1/ε differed by a median 3%. Soft crystals differed more: KTaO₃'s permittivity was about 330 here and 2,500 there, and BaO's 109 and 75.", "A doped cell is one arrangement, and not an average over them. So the arrangement, and the cell's shape, can decide the sign of a change, and of a trend with the share.", "The learned potential slightly favours polar forms. Of the first 135 cells that were searched again from another seed, two ended lower, by 1 and 4 meV per formula unit. "], "static_permittivity_along_a_b_c": {"r²SCAN+rVV10": [42.7, 42.7, 43.2], "PBEsol": [47.5, 47.5, 47.6], "LDA": [40.9, 40.9, 41.1]}, "mean_static_permittivity": {"r²SCAN+rVV10": 42.9, "PBEsol": 47.5, "LDA": 41.0}, "principal_static_permittivities": {"r²SCAN+rVV10": [39.0, 40.5, 49.1], "PBEsol": [42.1, 44.3, 56.2], "LDA": [36.7, 38.6, 47.5]}, "optical_permittivity_along_a_b_c": {"PBEsol on the r²SCAN+rVV10 structure": [5.35, 5.35, 5.27], "PBEsol": [5.34, 5.34, 5.24], "LDA": [5.33, 5.33, 5.23]}, "along c (the most polarisable axis in PBEsol)": {"static_permittivity's_numerical_range": {"r²SCAN+rVV10": [42.2, 44.2], "PBEsol": [46.4, 49.0], "LDA": [40.2, 42.1]}, "permittivity_between_fields_of_±1_MV_per_cm": {"r²SCAN+rVV10": 42.9, "PBEsol": 47.1, "LDA": 40.9}, "polarisation_gained_in_each_field_uC_per_cm2": {"r²SCAN+rVV10": [3.7, 3.72], "PBEsol": [4.07, 4.1], "LDA": [3.53, 3.54]}, "energy_stored_in_each_field_J_per_cm3": {"r²SCAN+rVV10": [1.84, 1.85], "PBEsol": [2.02, 2.04], "LDA": [1.76, 1.77]}}, "soft_mode_along_a_b_c_per_cm": {"r²SCAN+rVV10": [155, 155, 176], "PBEsol": [143, 143, 166], "LDA": [152, 152, 182]}, "its_share_of_the_ions'_permittivity": {"r²SCAN+rVV10": [0.25, 0.25, 0.19], "PBEsol": [0.29, 0.29, 0.35], "LDA": [0.2, 0.2, 0.25]}, "the_cell's_lowest_and_highest_optical_vibration_per_cm": {"PBEsol": [67, 806]}, "gap_eV": {"r²SCAN+rVV10": 2.73, "PBEsol": 2.41, "LDA": 2.41, "HSE06": 3.91, "dielectric-dependent hybrid": 4.09}, "dielectric-dependent_hybrid's_share_of_exact_exchange": 0.188, "space_group": {"r²SCAN+rVV10": "Cc, whose arrangement is itself polar", "PBEsol": "Cc, whose arrangement is itself polar", "LDA": "Cc, whose arrangement is itself polar"}, "a_b_c_A": {"r²SCAN+rVV10": [3.847, 3.847, 3.827], "PBEsol": [3.843, 3.843, 3.82], "LDA": [3.812, 3.812, 3.786]}, "angles_deg": {"r²SCAN+rVV10": [89.9, 89.9, 90.2], "PBEsol": [90.0, 90.0, 90.2], "LDA": [89.9, 89.9, 90.3]}, "volume_per_formula_unit_A3": {"r²SCAN+rVV10": 56.64, "PBEsol": 56.43, "LDA": 55.01}, "mean_polar_shift_of_Ti_along_a_b_c_A": {"r²SCAN+rVV10": [-0.017, -0.017, 0.008], "PBEsol": [-0.015, -0.015, 0.009], "LDA": [-0.016, -0.016, 0.008]}, "polarisation_of_the_ions'_shifts_by_formal_charges_uC_per_cm2": {"r²SCAN+rVV10": 1.2, "PBEsol": 1.4, "LDA": 1.4}, "mean_angle_at_the_anions_that_join_octahedra_deg": {"r²SCAN+rVV10": 169.8, "PBEsol": 168.2, "LDA": 168.4}, "what_explains_them_in_r²SCAN+rVV10": {"by_element": {"Sr": {"mean_bond_A": 2.705, "shortest_bond_A": 2.574, "coordination": 11.2, "largest_shift_A": 0.09, "mean_PBEsol_born_charge_along_a_b_c_e": [2.67, 2.67, 2.66]}, "La": {"mean_bond_A": 2.648, "shortest_bond_A": 2.508, "coordination": 10.9, "largest_shift_A": 0.13, "mean_PBEsol_born_charge_along_a_b_c_e": [4.31, 4.31, 4.16]}, "Ti": {"mean_bond_A": 1.939, "shortest_bond_A": 1.904, "coordination": 6.0, "largest_shift_A": 0.04, "mean_PBEsol_born_charge_along_a_b_c_e": [6.15, 6.15, 5.98]}, "Al": {"mean_bond_A": 1.918, "shortest_bond_A": 1.901, "coordination": 6.0, "largest_shift_A": 0.01, "mean_PBEsol_born_charge_along_a_b_c_e": [3.4, 3.4, 3.38]}, "O": {"largest_shift_A": 0.33, "mean_PBEsol_born_charge_along_a_b_c_e": [-2.76, -2.76, -2.7]}}, "framework's_bonds": {"ideal": 48, "lost": 0, "new": 0}, "valence_edge": {"over_the_mean_potential_at_the_oxygen_cores_eV": 122.14, "elements'_shares": {"O": 0.96}}, "conduction_edge": {"over_the_mean_potential_at_the_oxygen_cores_eV": 124.88, "elements'_shares": {"Ti": 0.88, "O": 0.08}}}, "changes": {"from": "perovskite SrTiO₃, stress-free", "1000 over the mean static permittivity": {"r²SCAN+rVV10": 21.8, "PBEsol": 17.9, "LDA": 22.9, "methods_agree_on_the_sign": "yes"}, "the permittivity between fields of ±1 MV/cm along the most polarisable axis": {"r²SCAN+rVV10": -196.1, "PBEsol": -219.9, "LDA": -154.1, "methods_agree_on_the_sign": "yes"}, "the gap, in eV": {"r²SCAN+rVV10": 0.35, "PBEsol": 0.29, "LDA": 0.43, "HSE06": 0.42, "dielectric-dependent hybrid": 0.67, "methods_agree_on_the_sign": "yes"}}, "r²SCAN+rVV10_structure": {"cell_A": [[7.695, -0.012, 0.004], [-0.012, 7.695, 0.004], [0.004, 0.004, 7.653]], "fractional_positions": {"Sr": "0.9942 0.9926 0.0005; 0.9926 0.9942 0.5005; 0.9919 0.5093 0.0008; 0.5093 0.9919 0.5008", "La": "0.9882 0.5120 0.4985; 0.5120 0.9882 0.9985; 0.5060 0.5059 0.0009; 0.5059 0.5060 0.5009", "Ti": "0.2489 0.2454 0.2503; 0.2454 0.2489 0.7503; 0.2461 0.7520 0.7515; 0.7520 0.2461 0.2515", "Al": "0.2486 0.7501 0.2499; 0.7501 0.2486 0.7499; 0.7519 0.7506 0.2499; 0.7506 0.7519 0.7499", "O": "0.2851 0.2244 0.9999; 0.0003 0.2560 0.2254; 0.2492 0.9990 0.2729; 0.2244 0.2851 0.4999; 0.9990 0.2492 0.7729; 0.2560 0.0003 0.7254; 0.2481 0.7755 0.0018; 0.0004 0.7418 0.2614; 0.2598 0.5016 0.2235; 0.2592 0.7183 0.4978; 0.9975 0.7490 0.7397; 0.2519 0.5008 0.7775; 0.7183 0.2592 0.9978; 0.5008 0.2519 0.2775; 0.7490 0.9975 0.2397; 0.7755 0.2481 0.5018; 0.5016 0.2598 0.7235; 0.7418 0.0004 0.7614; 0.7499 0.7415 0.9998; 0.5000 0.7508 0.2383; 0.7436 0.5026 0.2599; 0.7415 0.7499 0.4998; 0.5026 0.7436 0.7599; 0.7508 0.5000 0.7383"}}, "run_times": ["a search with the learned potential PET-MAD, 3 runs (20 to 40 atoms): 97 to 225 s each on 16 vCPUs (AMD EPYC).", "PBEsol relaxation in VASP, 4 runs (40 atoms): 377 to 532 s each on 32 vCPUs (AMD EPYC).", "PBEsol forces on displaced atoms in VASP, 7 runs (40 atoms): 927 to 1,996 s each on 32 vCPUs (AMD EPYC, Intel Xeon).", "r²SCAN+rVV10 relaxation in VASP (40 atoms): 2,257 s on 32 vCPUs (AMD EPYC).", "PBEsol permittivity and Born charges by perturbation theory in VASP, 2 runs (40 atoms): 1,241 to 2,251 s each on 32 vCPUs (AMD EPYC).", "r²SCAN+rVV10 forces on displaced atoms in VASP, 5 runs (40 atoms): 648 to 981 s each on 32 vCPUs (AMD EPYC, Intel Xeon).", "r²SCAN+rVV10 relaxation under constant forces in VASP, 2 runs (40 atoms): 1,037 to 1,335 s each on 32 vCPUs (AMD EPYC).", "r²SCAN+rVV10 levels on a fine mesh in VASP (40 atoms): 562 s on 32 vCPUs (Intel Xeon).", "PBEsol relaxation under constant forces in VASP, 2 runs (40 atoms): 319 to 341 s each on 32 vCPUs (AMD EPYC).", "PBEsol levels on a fine mesh in VASP, 2 runs (40 atoms): 308 to 598 s each on 32 vCPUs (AMD EPYC, Intel Xeon).", "LDA relaxation in VASP (40 atoms): 347 s on 32 vCPUs (Intel Xeon).", "LDA forces on displaced atoms in VASP, 2 runs (40 atoms): 451 to 1,410 s each on 32 vCPUs (AMD EPYC).", "LDA permittivity and Born charges by perturbation theory in VASP (40 atoms): 2,196 s on 32 vCPUs (Intel Xeon).", "LDA relaxation under constant forces in VASP, 2 runs (40 atoms): 247 to 304 s each on 32 vCPUs (AMD EPYC).", "LDA levels on a fine mesh in VASP (40 atoms): 532 s on 32 vCPUs (AMD EPYC).", "HSE06 single point in VASP, 3 runs (20 to 40 atoms): 255 to 863 s each on 32 vCPUs (AMD EPYC).", "dielectric-dependent hybrid single point in VASP (40 atoms): 649 s on 32 vCPUs (Intel Xeon).", "PBEsol relaxation in VASP, 6 runs (20 atoms): 97 to 380 s each on 16 vCPUs (AMD EPYC, Intel Xeon).", "PBEsol forces on displaced atoms in VASP, 4 runs (20 atoms): 868 to 1,289 s each on 16 vCPUs (AMD EPYC, Intel Xeon).", "r²SCAN+rVV10 relaxation in VASP, 3 runs (20 atoms): 293 to 1,237 s each on 16 vCPUs (AMD EPYC).", "PBEsol permittivity and Born charges by perturbation theory in VASP, 2 runs (20 atoms): 805 to 1,308 s each on 16 vCPUs (AMD EPYC).", "r²SCAN+rVV10 forces on displaced atoms in VASP, 5 runs (20 atoms): 537 to 840 s each on 16 vCPUs (AMD EPYC).", "LDA relaxation in VASP, 2 runs (20 atoms): 229 to 856 s each on 16 vCPUs (AMD EPYC).", "LDA forces on displaced atoms in VASP, 3 runs (20 atoms): 135 to 360 s each on 16 vCPUs (AMD EPYC).", "PBEsol levels on a fine mesh in VASP, 2 runs (20 atoms): 130 to 176 s each on 16 vCPUs (AMD EPYC)."]}